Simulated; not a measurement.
{"formula": "LaNiHf2N4", "space_group": "Cmcm", "property": "Bader charges", "method": {"name": "r²SCAN, with Bader's analysis of the density", "program": "our DFT code", "known_error": "In our tests on over 100 crystals, our DFT code's and VASP's mean charges of an element differed by 0.01 e in the median, and by about 0.3 e at most, in perchlorates, where our DFT code's match a calculation with all the electrons."}, "notes": ["Sites are numbered by element in the order of the structure's list, and are given only where an element's atoms differ by 0.05 e or more.", "A Bader charge is not an oxidation state: in a salt it's usually smaller, and in an alloy it also counts how the atoms share the space.", "Our own script averages the atoms' charges, and gives any maximum of the density on a bond between two like atoms of a non-metal or metalloid to those atoms.", "Electrons between the atoms, as in an electride, count as an atom's unless the density has a maximum there.", "The values leave out spin–orbit coupling.", "The remaining notes are on the crystal's structure and ground state.", "r²SCAN can give a metal moments that are too large, or that the real one lacks, and can choose the wrong order."], "caution": "The crystal's structure or ground state is in some doubt; see the notes after the results.", "values": {"mean_charges_e": {"La": 1.81, "Ni": 0.5, "Hf": 2.33, "N": -1.74}, "charges_of_unlike_sites_e": {"N1": -1.86, "N2": -1.61, "N3": -1.74}, "mean_basin_volumes_Å3": {"La": 17.7, "Ni": 9.7, "Hf": 10.7, "N": 12.8}}, "structure": {"cell": {"a": 3.265, "b": 11.014, "c": 11.134}, "sites": [["La", "4c", 0, 0.1031, 0.25], ["Ni", "4c", 0, 0.839, 0.25], ["Hf", "8f", 0, 0.3662, 0.0554], ["N", "4a", 0, 0, 0], ["N", "4c", 0, 0.4371, 0.25], ["N", "8f", 0, 0.2643, 0.6075]], "relaxed_in": "r²SCAN", "starting_structure": "a calculated one from the Alexandria database"}, "ground_state": {"method": "r²SCAN", "program": "our DFT code", "energy_above_hull_meV_per_atom": 28, "magnetic_order": "ferromagnetic", "kind_of_order_is_decided_in_this_method": false}, "notes_on_the_results": {"notes": ["The remaining notes are on the crystal's structure and ground state.", "The magnetic order is undecided, since the lowest states are too close to rank with confidence."]}, "run_times": {"this_property": ["Our DFT code, r²SCAN single point with Bader charges (16 atoms, 600 k-points, spin-polarised): 87 s on 16 vCPUs (AMD EPYC)."]}}